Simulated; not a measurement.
{"formula": "SeS2", "space_group": "C2", "property": "Bader charges", "method": {"name": "r²SCAN+rVV10, with Bader's analysis of the density", "program": "our DFT code", "known_error": "In our tests on over 100 crystals, our DFT code's and VASP's mean charges of an element differed by 0.01 e in the median, and by about 0.3 e at most, in perchlorates, where our DFT code's match a calculation with all the electrons."}, "notes": ["A Bader charge is not an oxidation state: in a salt it's usually smaller, and in an alloy it also counts how the atoms share the space.", "Our own script averages the atoms' charges, and gives any maximum of the density on a bond between two like atoms of a non-metal or metalloid to those atoms.", "The remaining notes are on the crystal's structure and ground state.", "Another structure of this formula, one from Alexandria in space group P1, lies 19 meV per atom below the crystal.", "The gap in r²SCAN+rVV10 is typically 20 to 30% too narrow, by our tests."], "structure": {"cell": {"a": 5.325, "b": 7.829, "c": 4.545, "beta": 121.3}, "sites": [["Se", "2a", 0, 0, 0], ["S", "4c", 0.1609, 0.8219, 0.4402]], "relaxed_in": "r²SCAN+rVV10", "starting_structure": "a calculated one from the Alexandria database"}, "values": {"mean_charges_e": {"Se": 0.25, "S": -0.12}, "mean_basin_volumes_Å3": {"Se": 29.0, "S": 26.0}}, "ground_state": {"method": "r²SCAN+rVV10", "program": "our DFT code", "energy_above_hull_meV_per_atom": 65, "magnetic_order": "none"}, "run_times": {"this_property": ["Our DFT code, r²SCAN+rVV10 single point with Bader charges (3 atoms, 8×8×8 k-mesh): 13 s on 4 vCPUs (AMD EPYC)."]}}